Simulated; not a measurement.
{"formula": "MgFe2O(PO4)2", "space_group": "Pnma", "property": "orbital make-up of the electronic states", "method": {"name": "r²SCAN+U (U = 2.5 eV on Fe), with Löwdin's projections of the states", "program": "our DFT code", "known_error": "In our tests on eleven compounds of Cr to Ni, VASP's U, which acts on other orbitals than our DFT code's, gave the d states 1 to 9 points more of the valence edge, in one made the lowest empty state another band's, and moved the d states' centre up by up to 0.4 eV and the anion's p down by up to 0.6 in the five where those were compared, while another choice of orbitals often changes a share by 10 to 60% of itself."}, "notes": ["Our DFT code projects the states on free atoms' orbitals, made orthogonal by Löwdin's method, and our own script averages over energy, so counts and shares are approximate.", "A shell's centre is the mean energy of the middle 80% of its filled states, over all its element's atoms, and its marks are the means around their 10% and 90% points. Its count includes its share of the bonds, so a formally empty shell has one too.", "What a shell has below the lowest energy that is counted, as in the 2s bands of N, O and F, is left out, so its count can be short.", "Energies are from the valence-band top, and states are counted down to −12 eV. A shell may have gaps between its marks, so its centre is a mean and needn't be a level. Weight in a distant band can pull a mark far out, and the centre too.", "The U lowers the filled states of the shell that it acts on and raises the empty ones, so these figures depend on its size.", "The shares of the highest filled and the lowest empty state are means over any states that are degenerate with them. Those within 0.3 eV can differ, since a flatter band nearby can outweigh that state.", "The rest of the states lies in shells that aren't named, such as most elements' outer s, or in no orbital, as between the atoms. Most metals' empty p shells aren't projected on, so their neighbours' counts and shares take in part of that weight.", "The remaining notes are on the crystal's structure and ground state.", "A non-collinear magnetic order, of which none was calculated, may be lower.", "In our tests on oxides, the gap in r²SCAN with a U missed measured ones by 0.5 eV on average, and was about as often too wide as too narrow.", "r²SCAN+U can choose the wrong magnetic order, or give one to a crystal that really has none."], "values": {"filled_shells": {"Fe 3d": {"electrons_per_atom": 5.6, "centre_eV": -5.67, "lower_mark_eV": -7.4, "upper_mark_eV": -1.8}, "P 3p": {"electrons_per_atom": 1.0, "centre_eV": -5.48, "lower_mark_eV": -7.2, "upper_mark_eV": -2.8}, "O 2p": {"electrons_per_atom": 5.1, "centre_eV": -3.18, "lower_mark_eV": -6.9, "upper_mark_eV": -0.7}}, "shares_within_0.3_eV_of_the_valence_band_top_percent": {"O 2p": 82, "Fe 3d": 15, "the rest": 3}, "shares_within_0.3_eV_of_the_conduction_band_bottom_percent": {"Fe 3d": 93, "O 2p": 6, "the rest": 1}, "shares_of_the_highest_filled_state_percent": {"O 2p": 75, "Fe 3d": 22, "the rest": 2}, "shares_of_the_lowest_empty_state_percent": {"Fe 3d": 93, "O 2p": 4, "the rest": 3}}, "structure": {"cell": {"a": 14.08, "b": 6.247, "c": 7.242}, "sites": [["Mg", "4c", 0.2234, 0.25, 0.0729], ["Fe", "4a", 0, 0, 0], ["Fe", "4c", 0.1187, 0.25, 0.6408], ["P", "4c", 0.3066, 0.25, 0.6159], ["P", "4c", 0.4239, 0.25, 0.1319], ["O", "4c", 0.0004, 0.25, 0.5119], ["O", "4c", 0.0537, 0.25, 0.8708], ["O", "4c", 0.2353, 0.25, 0.4559], ["O", "4c", 0.2468, 0.25, 0.7953], ["O", "4c", 0.4718, 0.25, 0.3248], ["O", "8d", 0.1342, 0.5398, 0.1098], ["O", "8d", 0.145, 0.5615, 0.618]], "relaxed_in": "r²SCAN+U (U = 2.5 eV on Fe)", "starting_structure": "a calculated one from the Materials Project"}, "ground_state": {"method": "r²SCAN+U", "program": "our DFT code", "energy_above_hull_meV_per_atom": 41, "magnetic_order": "ferrimagnetic"}, "run_times": {"this_property": ["Our DFT code, r²SCAN+U single point with density of states (56 atoms, 48 k-points, 288-point k-mesh for the density of states, spin-polarised): 14 min on 16 vCPUs (AMD EPYC)."]}}